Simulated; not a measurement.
{"material": "amorphous Hf₅₉Al₂₉Y₁₂ oxide", "family": "amorphous high-κ oxides", "design": {"base": "Hf", "second": "Y", "second_percent": 12, "third": "Al", "third_percent": 29, "fourth": null, "fourth_percent": 0, "nitrogen": 0}, "nominal_atomic_percent": {"Al": 10.38, "Hf": 21.11, "O": 64.22, "Y": 4.29}, "method": "One cell of this glass, which learned potentials quenched from the melt and DFT then relaxed. One cell's values scatter about the glass's. Springs kept the hot anions from pairing. So fast a quench leaves more disorder than a real glass has, and the composition may really crystallise or unmix. VASP then calculated the cells in r²SCAN+rVV10 at one k-point, without spin. A cell counts as relaxed if no force is over 0.15 eV/Å. A learned potential proposes how the ions follow a strain or a field, and directions in which it slides are pinned. That can leave one cell's modulus a fifth too high. The moduli are Voigt's averages, an upper bound. Neighbours are counted within 1.32 times the cation's usual distance to its three nearest anions, and their means are over the cations. The mean bond length averages each kind of bond's median. The formation energy is from the elements' crystals and molecules, whose runs had their own cutoff and k-meshes, with no correction. The electrons' responses are plain r²SCAN's. The spectrum is of independent electrons on a finer mesh, with the empty bands raised by HSE06's shift. Tauc's line is fitted where α is 30,000 to 200,000 per cm, and no gap is given where it ends well below the cells' lowest transitions. The index is at 633 nm, from ε∞ in a finite field, with that spectrum's dispersion.", "check_against_measurements": {"summary": "Against measurements on dense films and bulk glasses of oxides and oxynitrides, this method's mean error, and its root-mean-square error in a change, were: density 1% low and 5% (45 cases); Young's modulus 18% low and 21% (29 cases); index 1% high and 3% (34 cases); dielectric constant κ 3% low and 37% (76 cases); Tauc gap 13% low and 23% (31 cases, and 1 with no value). Over amorphous materials of all sorts, they were 1% high and 2% for 50 bond lengths, and 1% high and 13% for 53 coordination numbers. No formation energy or thermal conductivity was compared.", "properties": {"density": {"bar": "met", "least_change_taken_as_resolved": "12%"}, "Young's modulus": {"bar": "missed, with an error in a change of 21% (23% among films), against a bar of 11% and 64% for predicting no change", "least_change_taken_as_resolved": "26%"}, "refractive index": {"bar": "missed, with an error in a change of 4.1% among films, against a bar of 3.5% and 19% for predicting no change", "least_change_taken_as_resolved": "7%"}, "dielectric constant κ": {"bar": "missed, with an error in a change of 37% (45% among films), against a bar of 15% and 90% for predicting no change", "least_change_taken_as_resolved": "57%"}, "Tauc gap": {"bar": "missed, with an error in a change of 23%, against a bar of 9% and 39% for predicting no change", "least_change_taken_as_resolved": "26%"}, "mean bond length": {"bar": "missed, with an error in a change of 2.7% among films, against a bar of 2% and 22% for predicting no change", "least_change_taken_as_resolved": "4%"}, "mean coordination number": {"bar": "missed, with an error in a change of 13% (15% among films), against a bar of 10% and 69% for predicting no change", "least_change_taken_as_resolved": "17%"}}}, "atoms_in_the_cell": {"Al": 10, "Hf": 21, "O": 63, "Y": 4}, "density_g_per_cm3": 7.521, "youngs_modulus_gpa": 135.364, "mean_coordination": 5.886, "mean_bond_length_angstrom": 2.06, "formation_energy_ev_per_atom": -3.618, "static_dielectric_constant": 17.139, "refractive_index": 1.98, "tauc_gap_ev": 5.774, "bulk_modulus_gpa": 115.675, "shear_modulus_gpa": 51.865, "electronic_dielectric_constant": 3.821, "hse06_gap_between_levels_at_gamma_ev": 5.803, "failures": [], "structure_from_the_learned_potential": {"cubic_cell_side_angstrom": 10.602, "positions_angstrom": {"Al": [[5.01, 6.82, 2.115], [8.097, 7.924, 1.008], [8.229, 5.968, 9.625], [4.191, 3.359, 5.264], [9.883, 9.815, 9.883], [7.111, 7.229, 5.739], [0.887, 1.2, 3.301], [8.586, 1.291, 8.556], [1.469, 8.436, 5.86], [1.998, 0.506, 0.878]], "Hf": [[9.407, 9.496, 6.911], [6.46, 8.819, 8.609], [3.018, 3.594, 2.026], [5.274, 9.984, 1.525], [4.331, 0.651, 9.569], [10.072, 6.723, 4.085], [8.832, 1.665, 5.128], [6.169, 3.185, 10.373], [4.439, 8.994, 4.474], [10.582, 6.388, 7.787], [5.856, 1.649, 6.854], [6.124, 1.93, 3.16], [7.773, 9.46, 3.531], [1.924, 8.78, 8.896], [2.271, 0.722, 6.53], [7.654, 4.841, 2.912], [3.52, 5.725, 10.398], [4.154, 6.341, 7.061], [2.419, 5.93, 4.14], [0.997, 3.651, 5.935], [10.42, 5.211, 1.087]], "O": [[7.122, 3.215, 1.708], [9.643, 4.976, 3.047], [7.485, 3.245, 4.196], [3.441, 5.815, 2.366], [8.388, 10.07, 8.686], [1.271, 1.64, 4.965], [3.113, 4.658, 5.751], [7.595, 1.799, 9.989], [8.372, 6.05, 1.062], [4.977, 6.857, 0.396], [1.862, 4.04, 3.619], [7.3, 0.424, 2.341], [3.423, 10.019, 0.668], [4.462, 4.047, 0.604], [2.995, 10.383, 8.315], [8.666, 5.953, 7.771], [7.589, 7.622, 9.855], [9.043, 10.07, 4.936], [2.576, 1.638, 10.189], [4.09, 8.354, 2.612], [1.43, 7.814, 4.195], [5.112, 2.31, 8.807], [6.404, 8.505, 4.702], [4.47, 3.1, 3.519], [4.954, 0.093, 3.462], [6.063, 6.124, 6.554], [9.493, 0.925, 6.942], [2.893, 9.605, 5.479], [5.171, 1.444, 1.082], [8.198, 6.103, 4.894], [10.45, 8.466, 8.693], [3.695, 5.175, 8.564], [1.827, 4.545, 0.492], [2.01, 7.386, 7.288], [10.097, 5.979, 9.82], [9.041, 9.45, 0.753], [6.094, 5.945, 3.11], [1.831, 1.966, 1.984], [10.246, 7.758, 6.051], [9.753, 1.535, 3.276], [10.052, 3.346, 0.569], [7.09, 4.643, 9.481], [8.965, 8.01, 2.94], [1.599, 2.321, 7.441], [0.689, 5.607, 5.359], [5.792, 9.901, 10.194], [5.59, 10.524, 7.768], [3.958, 1.702, 5.918], [6.823, 1.027, 5.042], [7.639, 8.408, 6.932], [6.629, 8.466, 1.921], [1.287, 10.294, 2.457], [0.784, 6.531, 2.327], [2.257, 7.385, 10.276], [10.068, 1.097, 9.667], [0.714, 4.571, 7.804], [0.9, 9.819, 6.865], [7.639, 2.37, 7.411], [3.865, 7.09, 5.095], [9.652, 3.4, 5.774], [4.719, 7.91, 8.123], [5.635, 3.575, 6.17], [1.038, 9.818, 10.492]], "Y": [[0.996, 2.962, 9.479], [8.908, 1.554, 1.092], [7.622, 4.436, 6.561], [1.874, 8.351, 1.76]]}}, "structure_relaxed_by_dft": {"cubic_cell_side_angstrom": 10.591, "positions_angstrom": {"Al": [[5.047, 6.847, 2.106], [8.086, 7.905, 1.021], [8.23, 5.964, 9.62], [4.179, 3.359, 5.248], [9.868, 9.794, 9.873], [7.097, 7.218, 5.73], [0.869, 1.201, 3.294], [8.57, 1.282, 8.548], [1.475, 8.433, 5.856], [1.983, 0.509, 0.865]], "Hf": [[9.386, 9.48, 6.902], [6.438, 8.794, 8.605], [3.03, 3.573, 2.015], [5.258, 9.967, 1.518], [4.333, 0.661, 9.565], [10.07, 6.718, 4.082], [8.834, 1.673, 5.131], [6.158, 3.183, 10.366], [4.439, 8.989, 4.477], [10.573, 6.397, 7.789], [5.838, 1.652, 6.849], [6.128, 1.921, 3.17], [7.765, 9.462, 3.523], [1.944, 8.78, 8.89], [2.254, 0.723, 6.53], [7.649, 4.826, 2.911], [3.516, 5.732, 10.401], [4.13, 6.328, 7.054], [2.43, 5.937, 4.11], [1.003, 3.656, 5.921], [10.425, 5.197, 1.094]], "O": [[7.112, 3.202, 1.708], [9.634, 4.969, 3.041], [7.496, 3.228, 4.199], [3.457, 5.816, 2.339], [8.377, 10.052, 8.683], [1.233, 1.634, 4.963], [3.113, 4.663, 5.749], [7.571, 1.782, 9.974], [8.364, 6.038, 1.065], [4.986, 6.868, 0.384], [1.9, 4.019, 3.628], [7.277, 0.416, 2.315], [3.411, 10.012, 0.651], [4.468, 4.052, 0.604], [2.986, 10.396, 8.307], [8.66, 5.95, 7.767], [7.586, 7.617, 9.851], [9.034, 10.055, 4.931], [2.58, 1.651, 10.185], [4.087, 8.354, 2.611], [1.436, 7.828, 4.188], [5.107, 2.318, 8.787], [6.404, 8.491, 4.69], [4.476, 3.085, 3.507], [4.963, 0.088, 3.46], [6.046, 6.128, 6.559], [9.485, 0.918, 6.942], [2.903, 9.596, 5.501], [5.143, 1.448, 1.062], [8.193, 6.098, 4.887], [10.444, 8.458, 8.685], [3.688, 5.163, 8.563], [1.827, 4.542, 0.502], [2.01, 7.38, 7.28], [10.095, 5.979, 9.821], [9.021, 9.432, 0.757], [6.085, 5.928, 3.114], [1.807, 1.97, 1.978], [10.243, 7.75, 6.041], [9.725, 1.527, 3.266], [10.03, 3.343, 0.572], [7.098, 4.634, 9.475], [8.95, 7.996, 2.933], [1.604, 2.333, 7.432], [0.704, 5.603, 5.323], [5.786, 9.885, 10.185], [5.587, 10.506, 7.762], [3.946, 1.701, 5.907], [6.821, 1.014, 5.037], [7.623, 8.388, 6.931], [6.601, 8.429, 1.928], [1.28, 10.288, 2.45], [0.817, 6.496, 2.357], [2.25, 7.38, 10.278], [10.055, 1.09, 9.656], [0.721, 4.582, 7.791], [0.892, 9.808, 6.857], [7.635, 2.36, 7.394], [3.858, 7.092, 5.088], [9.643, 3.412, 5.779], [4.67, 7.912, 8.133], [5.631, 3.57, 6.144], [1.033, 9.813, 10.472]], "Y": [[0.995, 2.973, 9.465], [8.895, 1.537, 1.08], [7.616, 4.432, 6.555], [1.872, 8.342, 1.762]]}}, "run_times": ["melt and quench on the learned potential PET-MAD-S 1.6 (with VASP's single points, to correct its pressure), 6 runs (98 to 103 atoms): 4,266 to 5,385 s each on 4 vCPUs (Intel Xeon).", "r²SCAN+rVV10 relaxation in VASP, 6 runs (98 to 103 atoms): 304 to 621 s each on 16 vCPUs (AMD EPYC, Intel Xeon).", "r²SCAN response to a field in VASP, 4 runs (98 to 103 atoms): 903 to 1,719 s each on 16 vCPUs (AMD EPYC, Intel Xeon).", "r²SCAN+rVV10 force constants in VASP, 4 runs (98 to 103 atoms): 616 to 1,649 s each on 16 vCPUs (AMD EPYC, Intel Xeon).", "r²SCAN+rVV10 elastic constants in VASP, 6 runs (98 to 103 atoms): 710 to 1,176 s each on 16 vCPUs (AMD EPYC, Intel Xeon).", "HSE06 levels in VASP, 4 runs (98 to 103 atoms): 168 to 284 s each on 16 vCPUs (AMD EPYC, Intel Xeon).", "r²SCAN optical spectrum in VASP, 4 runs (98 to 103 atoms): 676 to 1,128 s each on 16 vCPUs (AMD EPYC, Intel Xeon)."]}